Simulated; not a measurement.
{"formula": "ZnS", "space_group": "P6_3mc", "property": "a calculation that gave no result", "of": {"calculation": "a search for hops corrected by DFT", "settings": {"ion": "Zn", "by": "interstitial", "directions": 1}}, "method": {"name": "a search for hops corrected by DFT, for the crystal as relaxed in r²SCAN", "program": "UPET 0.3.1, and the DFT code"}, "notes": ["The remaining notes are on the crystal's structure and ground state.", "The gap in r²SCAN is typically 20 to 30% too narrow, by our tests."], "structure": {"cell": {"a": 3.806, "c": 6.245}, "sites": [["Zn", "2b", "1/3", "2/3", 0], ["S", "2b", "1/3", "2/3", 0.3743]], "relaxed_in": "r²SCAN", "starting_structure": "a measured one from the Crystallography Open Database"}, "ground_state": {"method": "r²SCAN", "program": "dft", "energy_above_hull_meV_per_atom": 0, "magnetic_order": "none"}, "notes_on_the_results": {"notes": ["No barrier is given for interstitial Zn, since one candidate hop was only screened, and not followed to its saddle, and the learned potential errs too much for this defect to be sure that this hop isn't the lowest. The search ran in the learned potential PET-MAD, in a supercell of 48 atoms that repeats every 9.8 Å, with the crystal's lattice held. The interstitial is made by adding Zn²⁺, against a uniform background charge. As the potential relaxes it in this supercell, without DFT, the interstitial can rest in several forms. Form A is at (0.00, 0.00, 0.19), with 3 S at 2.53 Å and 6 Zn at 2.59 to 3.00 Å. Form B, which is 0.58 eV higher, is at (0.67, 0.33, 0.20), with 4 S at 2.23 to 2.39 Å and 4 Zn at 2.36 to 2.72 Å. In r²SCAN, form A is the lowest, and form B is 0.21 eV higher. Energies are counted from the interstitial's lowest form, and the potential's values, in the same supercell, are in brackets. Those, and the lengths of the hops, come from structures that the potential relaxed and DFT didn't. The interstitial's hops calculated in r²SCAN are one from form A to form B, in which 2 atoms move together, by 2.50 and 1.85 Å, with its saddle at 0.21 eV (0.59); one from form A to form A, in which 2 atoms move together, by 2.92 and 2.50 Å, at 0.27 eV (0.72); one from form A to form B, of 2.19 Å along ⟨1 −1 0⟩, at 0.27 eV (0.72); one from form A to form A, of 3.12 Å along c, at 0.28 eV (0.58); one from form A to form A, in which 2 atoms move together, by 2.51 and 2.50 Å, at 0.48 eV (0.73). The potential's own energies, on structures that it relaxed and DFT didn't, give 0.58 eV in this supercell. Taken as they stand, DFT's give a path in the ab plane at 0.21 eV. That figure fails a check, so it may be far off, and doesn't count as a value. The potential's own figures are also in doubt, since the interstitial's forms shift against each other by 0.48 eV between supercells of 48 and 192 atoms. Within one search, any second potential only recalculates the energies, with no atom moved, and its figures aren't given here."]}, "run_times": {"this_calculation": ["The learned potential PET-MAD, relaxations and nudged elastic bands for an interstitial's hops (49 atoms, at least 10 paths, minima and saddles relaxed again with 193 atoms): 20 min on 16 vCPUs (AMD EPYC).", "The learned potential PET-MAD, finite-difference Hessian to precondition DFT's steps, 7 runs (49 atoms): 32 to 41 s each on 4 vCPUs (AMD EPYC), summing to 4.4 min.", "r²SCAN single point, 21 runs (49 atoms, 1 k-point, charged cell): 18 to 32 s each on 4 vCPUs (Intel Xeon), summing to 9.7 min.", "Together these used 6.2 vCPU-hours."]}}